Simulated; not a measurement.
{"formula": "PuHfO3", "space_group": "Pnma", "property": "Bader charges", "method": {"name": "r²SCAN+U (U = 1 eV on Pu), with Bader's analysis of the density", "program": "our DFT code", "known_error": "In our tests on over 100 crystals, our DFT code's and VASP's mean charges of an element differed by 0.01 e in the median, and by about 0.3 e at most, in perchlorates, where our DFT code's match a calculation with all the electrons."}, "notes": ["A Bader charge is not an oxidation state: in a salt it's usually smaller, and in an alloy it also counts how the atoms share the space.", "Our own script averages the atoms' charges, and gives any maximum of the density on a bond between two like atoms of a non-metal or metalloid to those atoms.", "The values leave out spin–orbit coupling.", "The remaining notes are on the crystal's structure and ground state.", "The ground state's two gaps alone don't show whether spin–orbit coupling has inverted the bands.", "With spin–orbit coupling a gap in r²SCAN+U is usually too narrow, unless the bands are inverted, so it needn't be nearer the real one than the gap without.", "r²SCAN+U can choose the wrong magnetic order, or give one to a crystal that really has none."], "caution": "The crystal's structure or ground state is in some doubt; see the notes after the results.", "values": {"mean_charges_e": {"Pu": 1.65, "Hf": 2.6, "O": -1.42}, "mean_basin_volumes_Å3": {"Pu": 19.9, "Hf": 9.9, "O": 12.7}}, "structure": {"cell": {"a": 5.815, "b": 8.187, "c": 5.709}, "sites": [["Pu", "4c", 0.045, 0.25, 0.4921], ["Hf", "4a", 0, 0, 0], ["O", "4c", 0.4838, 0.25, 0.5752], ["O", "8d", 0.2042, 0.5393, 0.703]], "relaxed_in": "r²SCAN+U (U = 1 eV on Pu)", "starting_structure": "a calculated one from the Open Quantum Materials Database"}, "ground_state": {"method": "r²SCAN+U", "program": "our DFT code", "energy_above_hull_meV_per_atom": 105, "magnetic_order": "antiferromagnetic"}, "notes_on_the_results": {"notes": ["The remaining notes are on the crystal's structure and ground state.", "The lowest calculated mixture of competing phases rests on the fitted energy of Pu, with which that metal's compounds can be off by 1 eV for each of its atoms. Alloys and other metal-rich compounds of Pu are left out in r²SCAN+U, and one of them might lower the mixture.", "The ground state's moments on plutonium are the spins alone, without the orbital moments that spin–orbit coupling brings. The real moments on plutonium, and their order, may be quite different, or they may vanish."]}, "run_times": {"this_property": ["Our DFT code, r²SCAN+U single point with Bader charges (20 atoms, 150 k-points, spin-polarised): 2.5 min on 16 vCPUs (Intel Xeon)."]}}